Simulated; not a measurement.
{"formula": "TiCr6P4", "space_group": "P-6m2", "property": "band gap", "method": {"name": "HSE06, without phonons or spin–orbit coupling", "program": "dft", "known_error": "In our tests HSE06 closed several narrow gaps, of up to 0.3 eV, and an optical one of 0.75 eV. A zero can also be false where the real crystal has a lower symmetry."}, "notes": ["The run keeps the crystal's symmetry, so it could miss a gap that needs orbitals or charges to order.", "The remaining notes are on the crystal's structure and ground state.", "r²SCAN puts the magnetic metals Cr, Fe and Co too low in energy beside many of their compounds, so one that has been made can seem unstable, most of all where that element is among its competing phases.", "r²SCAN can give a metal moments that are too large, or that the real one lacks, and can choose the wrong order."], "caution": "Some of these results are doubtful; see the notes after them.", "values": {"band_gap_eV": 0.0}, "structure": {"cell": {"a": 7.079, "c": 3.208}, "sites": [["Ti", "1a", 0, 0, 0], ["Cr", "3j", 0.5389, 0.4611, 0], ["Cr", "3k", 0.1984, 0.8016, 0.5], ["P", "1c", "1/3", "2/3", 0], ["P", "3k", 0.8278, 0.1722, 0.5]], "relaxed_in": "r²SCAN", "starting_structure": "a calculated one, made by putting other elements into a structure from the Materials Project or the Crystallography Open Database and relaxing it with the learned potential PET-OMat"}, "ground_state": {"method": "r²SCAN", "program": "dft", "energy_above_hull_meV_per_atom": 51, "band_gap_eV": 0.0, "magnetic_order": "antiferromagnetic"}, "notes_on_the_results": {"notes": ["The bands touch, cross or nearly do, so any gap is under 0.05 eV.", "The band edges aren't followed once the gap has closed, so how far the bands overlap or have crossed is unknown.", "The moments change markedly in HSE06: one on Cr is 2.54 μB, against 1.20 μB in r²SCAN.", "In a metal a hybrid usually overstates the moments of d electrons, so the larger moment needn't be the right one.", "The remaining notes are on the crystal's structure and ground state.", "In its magnetic order, a distortion strains the crystal by up to 0.4% and shifts atoms by up to 0.10 Å, which is averaged out in the structure that is given."]}, "run_times": {"this_property": ["HSE06 single point with band energies (22 atoms, 50 k-points, bands at 11 k-points, spin-polarised): 4.0 min on 16 vCPUs (AMD EPYC).", "HSE06 single point (22 atoms, 50 k-points, spin-polarised): 79 s on 16 vCPUs (AMD EPYC).", "Together these used 84 vCPU-minutes."]}}